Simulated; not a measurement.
{"formula": "C22H12S2", "space_group": "P2_1", "property": "electric field gradients and quadrupole couplings", "method": {"name": "r²SCAN+rVV10", "program": "dft", "known_error": "In our tests on 74 crystals, 83 quadrupole couplings of various elements lay typically 10% from the measured ones, and within 25% four times in five, though small ones can be far off."}, "notes": ["The gradients are for atoms at rest. Vzz is the tensor's principal value of largest size. A coupling is the size of eQVzz/h, for the isotope's tabulated quadrupole moment Q (Stone, IAEA, INDC(NDS)-0833, 2021). A site's number counts its element's sites in the structure's order.", "Our tests had no ²H. Where water or a CH₃, NH₃ or NH₄ group turns, a measured coupling is an average, and can be far smaller."], "caution": "Some of these results are doubtful; see the notes after them.", "structure": {"cell": {"a": 6.15, "b": 7.421, "c": 16.054, "beta": 92.18}, "sites": [["C", "2a", 0.0047, 0, 0.3679], ["C", "2a", 0.0329, 0.0259, 0.2821], ["C", "2a", 0.0853, 0.0943, 0.1117], ["C", "2a", 0.1059, 0.5103, 0.8612], ["C", "2a", 0.1311, 0.4772, 0.7781], ["C", "2a", 0.1529, 0.9872, 0.7506], ["C", "2a", 0.1652, 0.0543, 0.4252], ["C", "2a", 0.1696, 0.0568, 0.5139], ["C", "2a", 0.1788, 0.0244, 0.6677], ["C", "2a", 0.2296, 0.1073, 0.2542], ["C", "2a", 0.2496, 0.1405, 0.1679], ["C", "2a", 0.3043, 0.993, 0.8949], ["C", "2a", 0.3176, 0.6609, 0.1585], ["C", "2a", 0.3221, 0.0303, 0.8089], ["C", "2a", 0.3412, 0.6239, 0.0757], ["C", "2a", 0.3645, 0.1277, 0.3961], ["C", "2a", 0.3612, 0.1202, 0.5503], ["C", "2a", 0.3747, 0.1049, 0.6389], ["C", "2a", 0.396, 0.1556, 0.3129], ["C", "2a", 0.4601, 0.6506, 0.304], ["C", "2a", 0.4689, 0.0379, 0.9512], ["C", "2a", 0.4828, 0.6146, 0.2187], ["H", "2a", 0.0059, 0.9238, 0.7718], ["H", "2a", 0.1035, 0.1217, 0.046], ["H", "2a", 0.146, 0.4419, 0.6114], ["H", "2a", 0.1572, 0.9277, 0.9151], ["H", "2a", 0.1719, 0.727, 0.1793], ["H", "2a", 0.2326, 0.4705, 0.9063], ["H", "2a", 0.2143, 0.6623, 0.0305], ["H", "2a", 0.278, 0.4136, 0.7571], ["H", "2a", 0.3124, 0.7142, 0.3245], ["H", "2a", 0.3967, 0.205, 0.1473], ["H", "2a", 0.4525, 0.0077, 0.0168], ["H", "2a", 0.4554, 0.7163, 0.7084], ["S", "2a", 0.0104, 0.4795, 0.4137], ["S", "2a", 0.4519, 0.6833, 0.5223]], "relaxed_in": "r²SCAN+rVV10", "starting_structure": "a measured one from the Crystallography Open Database"}, "values": {"sites": {"C1": {"Vzz_1e21_V_per_m2": 2.43, "asymmetry": 0.06}, "C2": {"Vzz_1e21_V_per_m2": 2.72, "asymmetry": 0.15}, "C3": {"Vzz_1e21_V_per_m2": 2.8, "asymmetry": 0.22}, "C4": {"Vzz_1e21_V_per_m2": 2.79, "asymmetry": 0.24}, "C5": {"Vzz_1e21_V_per_m2": 2.95, "asymmetry": 0.27}, "C6": {"Vzz_1e21_V_per_m2": 2.35, "asymmetry": 0.06}, "C7": {"Vzz_1e21_V_per_m2": 1.92, "asymmetry": 0.69}, "C8": {"Vzz_1e21_V_per_m2": -1.84, "asymmetry": 0.4}, "C9": {"Vzz_1e21_V_per_m2": -2.54, "asymmetry": 0.06}, "C10": {"Vzz_1e21_V_per_m2": 2.67, "asymmetry": 0.12}, "C11": {"Vzz_1e21_V_per_m2": 2.8, "asymmetry": 0.3}, "C12": {"Vzz_1e21_V_per_m2": 2.69, "asymmetry": 0.33}, "C13": {"Vzz_1e21_V_per_m2": 3.0, "asymmetry": 0.26}, "C14": {"Vzz_1e21_V_per_m2": 2.68, "asymmetry": 0.11}, "C15": {"Vzz_1e21_V_per_m2": 2.75, "asymmetry": 0.27}, "C16": {"Vzz_1e21_V_per_m2": -2.53, "asymmetry": 0.06}, "C17": {"Vzz_1e21_V_per_m2": -1.83, "asymmetry": 0.41}, "C18": {"Vzz_1e21_V_per_m2": 1.91, "asymmetry": 0.7}, "C19": {"Vzz_1e21_V_per_m2": 2.34, "asymmetry": 0.05}, "C20": {"Vzz_1e21_V_per_m2": 2.5, "asymmetry": 0.04}, "C21": {"Vzz_1e21_V_per_m2": 2.95, "asymmetry": 0.17}, "C22": {"Vzz_1e21_V_per_m2": 2.7, "asymmetry": 0.15}, "H1": {"Vzz_1e21_V_per_m2": 2.82, "asymmetry": 0.08, "isotope": "2H", "quadrupole_coupling_size_MHz": 0.195, "highest_NQR_line_MHz": 0.15}, "H2": {"Vzz_1e21_V_per_m2": 2.88, "asymmetry": 0.06, "isotope": "2H", "quadrupole_coupling_size_MHz": 0.199, "highest_NQR_line_MHz": 0.152}, "H3": {"Vzz_1e21_V_per_m2": 2.83, "asymmetry": 0.08, "isotope": "2H", "quadrupole_coupling_size_MHz": 0.196, "highest_NQR_line_MHz": 0.15}, "H4": {"Vzz_1e21_V_per_m2": 2.86, "asymmetry": 0.07, "isotope": "2H", "quadrupole_coupling_size_MHz": 0.197, "highest_NQR_line_MHz": 0.151}, "H5": {"Vzz_1e21_V_per_m2": 2.82, "asymmetry": 0.06, "isotope": "2H", "quadrupole_coupling_size_MHz": 0.195, "highest_NQR_line_MHz": 0.15}, "H6": {"Vzz_1e21_V_per_m2": 2.9, "asymmetry": 0.06, "isotope": "2H", "quadrupole_coupling_size_MHz": 0.201, "highest_NQR_line_MHz": 0.154}, "H7": {"Vzz_1e21_V_per_m2": 2.92, "asymmetry": 0.06, "isotope": "2H", "quadrupole_coupling_size_MHz": 0.202, "highest_NQR_line_MHz": 0.154}, "H8": {"Vzz_1e21_V_per_m2": 2.83, "asymmetry": 0.06, "isotope": "2H", "quadrupole_coupling_size_MHz": 0.196, "highest_NQR_line_MHz": 0.15}, "H9": {"Vzz_1e21_V_per_m2": 2.82, "asymmetry": 0.08, "isotope": "2H", "quadrupole_coupling_size_MHz": 0.195, "highest_NQR_line_MHz": 0.15}, "H10": {"Vzz_1e21_V_per_m2": 2.82, "asymmetry": 0.07, "isotope": "2H", "quadrupole_coupling_size_MHz": 0.195, "highest_NQR_line_MHz": 0.15}, "H11": {"Vzz_1e21_V_per_m2": 2.87, "asymmetry": 0.07, "isotope": "2H", "quadrupole_coupling_size_MHz": 0.198, "highest_NQR_line_MHz": 0.152}, "H12": {"Vzz_1e21_V_per_m2": 2.82, "asymmetry": 0.08, "isotope": "2H", "quadrupole_coupling_size_MHz": 0.195, "highest_NQR_line_MHz": 0.15}, "S1": {"Vzz_1e21_V_per_m2": 19.0, "asymmetry": 0.98, "isotope": "33S", "quadrupole_coupling_size_MHz": 31.9, "highest_NQR_line_MHz": 18.3}, "S2": {"Vzz_1e21_V_per_m2": 19.0, "asymmetry": 0.98, "isotope": "33S", "quadrupole_coupling_size_MHz": 31.9, "highest_NQR_line_MHz": 18.3}}}, "ground_state": {"method": "r²SCAN+rVV10", "program": "dft", "energy_above_hull_meV_per_atom": 156, "magnetic_order": "none"}, "notes_on_the_results": {"notes": ["By Löwdin's projections, S1's p orbital along the axis of Vzz holds 0.95 electrons, and the two across it 1.53 each on average; S2's p orbital along the axis of Vzz holds 0.95 electrons, and the two across it 1.53 each on average. These counts move charge from anions to cations, so they compare only between sites with like neighbours, and to about 0.03 electron. In our tests such counts followed large changes of a gradient, but not always those of about 10%.", "Where the asymmetry is near 1, Vzz's sign and axis say little.", "The remaining notes are on the crystal's structure and ground state.", "In our tests on crystals of molecules, so narrow a gap in r²SCAN+rVV10 was typically 25 to 40% narrower than HSE06's, which may itself be too narrow."]}, "run_times": {"this_property": ["r²SCAN+rVV10 single point with electric field gradients (72 atoms, 60 k-points): 44 s on 16 vCPUs (Intel Xeon).", "r²SCAN+rVV10 single point (72 atoms, 60 k-points): 29 s on 16 vCPUs (AMD EPYC).", "Together these used 19 vCPU-minutes."]}}